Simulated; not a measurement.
{"formula": "Ni3Zn22", "space_group": "C2/m", "property": "relaxed structure and formation energy", "method": {"name": "r²SCAN", "program": "dft", "known_error": "On alloys and other crystals with few anions or none in our tests, it missed measured formation enthalpies by 0.05 eV per atom and volumes by 1.5% on average. Its competing phases and elements may have used any of our builds. Put on one zero, their energies agreed within 0.13 meV per atom in nine of ten, but about one magnetic run in fifty ended in another state."}, "notes": ["A learned potential took the relaxation's first steps, and DFT finished it. No distortion of lower symmetry was looked for, except any that an order of spins or orbitals brings, so the crystal may be unstable against one.", "The hull is built from a list of measured and predicted phases of these elements, in the same method. Most of those were relaxed by a learned potential and then loosely by DFT, which in a few left the potential's cell as it was.", "In our tests the cohesive energies of 22 transition metals missed by 0.4 eV per atom on average, and a compound carries its elements' errors in proportion.", "The states at the Fermi level are averaged over about 0.1 eV.", "A label such as Ni1 counts that element's sites, in the structure's order.", "The formation energy is relative to ferromagnetic fcc Ni and hcp Zn.", "Our list of phases has no other structure of this formula, so none was compared.", "The relaxed crystal is itself among the listed phases, one from the Materials Project."], "values": {"formation_energy_eV_per_atom": -0.132, "energy_above_hull_meV_per_atom": 0, "cohesive_energy_eV_per_atom": 1.99, "band_gap_eV": 0.0, "states_at_fermi_level_per_eV_per_atom": 0.16, "unenhanced_sommerfeld_coefficient_mJ_per_K2_per_mol_of_atoms": 0.38, "density_g_per_cm3": 7.89, "volume_Å3_per_atom": 13.6, "magnetic_order": "none", "dimensions_of_bonding": 3, "is_polar": false, "nearest_neighbours_Å": {"Ni–Zn": 2.45, "Zn–Zn": 2.48}, "neighbours": {"Ni1": "12 Zn at 2.48 to 2.59 Å [icosahedron]", "Ni2": "11 Zn at 2.45 to 2.59 Å", "Zn1": "9 Zn at 2.55 to 2.69 Å and 2 Ni at 2.59 Å", "Zn2 and Zn5": "12 Zn at 2.48 to 3.15 Å and 1 Ni at 2.50 to 2.56 Å", "Zn3 and Zn6": "2 Ni at 2.45 to 2.59 Å and 10 Zn at 2.56 to 3.10 Å", "Zn4": "9 Zn at 2.50 to 2.72 Å and 1 Ni at 2.58 Å", "Zn7": "11 Zn at 2.53 to 2.95 Å and 1 Ni at 2.55 Å", "Zn8": "2 Ni at 2.52 and 2.55 Å and 11 Zn at 2.55 to 3.15 Å"}, "lowest_mixture_of_other_formulas": [{"formula": "Ni2Zn11", "space_group": "I-43m", "share_of_atoms": 0.78, "formation_energy_eV_per_atom": -0.168, "structure_is_from": "the Materials Project"}, {"formula": "Zn", "share_of_atoms": 0.22}], "energy_above_that_mixture_meV_per_atom": -1}, "structure": {"cell": {"a": 13.15, "b": 7.368, "c": 7.507, "beta": 110.83}, "sites": [["Ni", "2a", 0, 0, 0], ["Ni", "4i", 0.3427, 0, 0.5543], ["Zn", "4h", 0, 0.3238, 0.5], ["Zn", "4i", 0.0218, 0, 0.6751], ["Zn", "4i", 0.17, 0, 0.2835], ["Zn", "4i", 0.3141, 0, 0.8767], ["Zn", "4i", 0.352, 0, 0.2268], ["Zn", "8j", 0.0433, 0.3012, 0.189], ["Zn", "8j", 0.1568, 0.1805, 0.9615], ["Zn", "8j", 0.1913, 0.19, 0.5978]], "relaxed_in": "r²SCAN", "before_relaxation": {"source": "a calculated one from the Materials Project", "space_group": "C2/m", "cell": {"a": 13.2, "b": 7.325, "c": 7.571, "beta": 111.27}, "sites": [["Ni", "2a", 0, 0, 0], ["Ni", "4i", 0.3426, 0, 0.5536], ["Zn", "4h", 0, 0.3237, 0.5], ["Zn", "4i", 0.0214, 0, 0.6751], ["Zn", "4i", 0.1695, 0, 0.2832], ["Zn", "4i", 0.3147, 0, 0.8765], ["Zn", "4i", 0.3505, 0, 0.226], ["Zn", "8j", 0.0427, 0.3019, 0.1888], ["Zn", "8j", 0.1569, 0.1801, 0.962], ["Zn", "8j", 0.1918, 0.1899, 0.5982]]}}, "notes_on_the_results": {"notes": ["No lower state came from starting with parallel or opposed spins."]}, "run_times": {"relaxation_and_ground_state": ["The learned potential PET-OMat, first guess at the structure, which DFT may not use (25 atoms): 10 s on 4 vCPUs (AMD EPYC).", "r²SCAN single point, 9 runs: from 31 s (25 atoms, 3×3×3 k-mesh, spin-polarised) to 6.8 min (25 atoms, 100 k-points, spin-polarised, light settings) on 4 vCPUs, summing to 16 min.", "r²SCAN single point (25 atoms, 280 k-points): 3 s on one H100 GPU.", "r²SCAN single point, 3 runs (spin-polarised, light settings): from 29 s (25 atoms, 100 k-points) to 33 s (50 atoms, 60 k-points) on 16 vCPUs, summing to 93 s.", "r²SCAN relaxation (25 atoms, 120 k-points, 6 steps): 85 s on 16 vCPUs (Intel Xeon).", "r²SCAN relaxation (25 atoms, 280 k-points, 5 steps): 5 s on one H100 GPU.", "r²SCAN single point with band energies (25 atoms, 144 k-points, bands at 220 k-points): 2.6 min on 4 vCPUs (AMD EPYC 9R45).", "Together these used 2.1 vCPU-hours and 8 s of an H100."]}}